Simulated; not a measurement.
{"formula": "Mg3P2", "space_group": "R-3c", "property": "orbital make-up of the electronic states", "method": {"name": "r²SCAN, with Löwdin's projections of the states", "program": "our DFT code", "known_error": "In our tests on 61 crystals, our DFT code and VASP agreed within 0.05 eV on a centre and 1 point on a share nine times in ten, but another choice of orbitals often changes a share by 10 to 60% of itself, and typically moves a centre by 0.1 eV, or by 0.3 for an early metal's d and 0.7 for a metal's p."}, "notes": ["Our DFT code projects the states on free atoms' orbitals, made orthogonal by Löwdin's method, and our own script averages over energy, so counts and shares are approximate.", "A shell's centre is the mean energy of the middle 80% of its filled states, over all its element's atoms, and its marks are the means around their 10% and 90% points. Its count includes its share of the bonds, so a formally empty shell has one too.", "Energies are from the valence-band top, and states are counted down to −17 eV. A shell may have gaps between its marks, so its centre is a mean and needn't be a level. Weight in a distant band can pull a mark far out, and the centre too.", "The shares of the highest filled and the lowest empty state are means over any states that are degenerate with them. Those within 0.3 eV can differ, since a flatter band nearby can outweigh that state.", "The remaining notes are on the crystal's structure and ground state.", "The gap in r²SCAN is typically 20 to 30% too narrow, by our tests."], "caution": "Some of these results are doubtful; see the notes after them.", "values": {"filled_shells": {"P 3p": {"electrons_per_atom": 5.1, "centre_eV": -2.01, "lower_mark_eV": -3.9, "upper_mark_eV": -0.6}}, "shares_within_0.3_eV_of_the_valence_band_top_percent": {"P 3p": 96, "the rest": 4}, "shares_within_0.3_eV_of_the_conduction_band_bottom_percent": {"P 3p": 8, "the rest": 92}, "shares_of_the_highest_filled_state_percent": {"P 3p": 98, "the rest": 2}, "shares_of_the_lowest_empty_state_percent": {"P 3p": 11, "the rest": 89}}, "structure": {"cell": {"a": 6.612, "c": 16.44}, "sites": [["Mg", "18e", 0.2806, 0, 0.25], ["P", "12c", 0, 0, 0.1351]], "relaxed_in": "r²SCAN", "starting_structure": "a calculated one from the Open Quantum Materials Database"}, "ground_state": {"method": "r²SCAN", "program": "our DFT code", "energy_above_hull_meV_per_atom": 73, "magnetic_order": "none"}, "notes_on_the_results": {"notes": ["The rest of the states lies in shells that aren't named, such as most elements' outer s, or in no orbital, as between the atoms. At the conduction-band bottom it is so large that the named shells are a poor description. Most metals' empty p shells aren't projected on, so their neighbours' counts and shares take in part of that weight.", "The remaining notes are on the crystal's structure and ground state.", "The crystal lies 73 meV per atom above another structure of this formula, a measured one (COD 1011360) in space group Ia-3."]}, "run_times": {"this_property": ["Our DFT code, r²SCAN single point with density of states (10 atoms, 5×5×5 k-mesh, 10×10×10 k-mesh for the density of states): 7 s on 16 vCPUs (AMD EPYC)."]}}